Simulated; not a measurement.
{"formula": "K2Cd2O3", "space_group": "P2_1/c", "property": "refractive index and optical absorption", "method": {"name": "r²SCAN by independent particles, moved to HSE06's gap, without excitons, local fields, phonons or spin–orbit coupling", "program": "dft", "known_error": "In our tests on 54 crystals with direct gaps over 1.2 eV, it missed the refractive index measured below the gap by 3% on average, while Abbe numbers were about a quarter too high, and absorption near the edge was often only half the measured."}, "notes": ["The onsets share the error of HSE06's gap. In our tests on 31 oxides and halides of Zn, Cd, Ga, In, Ge, Sn or Sb, HSE06's gap was nearly always narrower than the measured one, by 0.55 eV on average.", "The remaining notes are on the crystal's structure and ground state.", "The gap of an oxide of Zn, Cd, In or tetravalent Sn in r²SCAN is often half the real one."], "structure": {"cell": {"a": 6.423, "b": 6.629, "c": 6.768, "beta": 117.88}, "sites": [["K", "4e", 0.1596, 0.1546, 0.4118], ["Cd", "4e", 0.3386, 0.6262, 0.5773], ["O", "2a", 0, 0, 0], ["O", "4e", 0.3704, 0.5986, 0.2626]], "relaxed_in": "r²SCAN", "starting_structure": "a measured one from the Crystallography Open Database"}, "values": {"refractive_index_at_long_wavelengths": 1.95, "electronic_permittivity": 3.8, "refractive_index_at_589_nm": 2.23, "refractive_index_at_589_nm_by_polarisation": {"nearly perpendicular to the ab plane": 2.16, "along b": 2.26, "at 5° from a": 2.27}, "birefringence_at_long_wavelengths": 0.053, "birefringence_at_589_nm": 0.114, "abbe_number": null, "onset_of_direct_absorption_at_1_per_μm_eV": 1.97, "onset_above_band_gap_eV": 0.03, "onset_of_direct_absorption_at_10_per_μm_eV": 2.73, "direct_absorption_at_589_nm_per_μm": 3.7, "efficiency_of_an_ideal_solar_cell_0.5_μm_thick_by_direct_absorption_percent": 23.1}, "ground_state": {"method": "r²SCAN", "program": "dft", "energy_above_hull_meV_per_atom": 0, "magnetic_order": "none"}, "notes_on_the_results": {"notes": ["Every transition is moved up by 0.86 eV, which makes the least direct gap 1.93 eV, as in HSE06. That is also its band gap.", "The transition across r²SCAN's least direct gap, at Γ, is allowed: its Kane energy 2|p|²/m is 1.19 eV, as a mean over polarisations. Another strong transition lies only 0.06 eV higher, and isn't counted.", "Some polarisation reaches 1 per μm at 1.93 eV, and at 2.18 eV all of them do, a spread of 0.25 eV. The first polarisation lies along b and the last at 10° from c, 90° apart.", "Up to 9 eV, the mean ε₂, smoothed, has peaks of 1.8 at 4.3 eV and 2.6 at 8.1 eV.", "Light of 589 nm lies above the direct gap, so the index there is the real part of a complex one, which we haven't tested and which can change fast with the wavelength. The mean index doesn't rise from 656 nm to 486, where it is 2.16 and 2.11, so it has no Abbe number.", "Sunlight (AM1.5G) offers 16.2 mA/cm² above the band gap of 1.93 eV, of which a film 500 nm thick on a mirror, with no reflection at its front, absorbs 15.4. With only the radiative loss of a perfect absorber with that gap, a film's efficiency would be 23.1%."]}, "run_times": {"this_property": ["HSE06 single point with band energies (14 atoms, 72 k-points, bands at 4 k-points): 54 s on 16 vCPUs (AMD EPYC).", "r²SCAN single point with independent-particle optics, 2 runs (14 atoms, 72 k-points): 20 s (1 k-point for the optics, 20 empty bands) and 12 min (51 empty bands) on 4 vCPUs (AMD EPYC).", "Together these used 63 vCPU-minutes."]}}